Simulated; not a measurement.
{"formula": "Pd12Cu6Al", "space_group": "R-3", "property": "Bader charges", "method": {"name": "r²SCAN, with Bader's analysis of the density", "program": "our DFT code", "known_error": "In our tests on over 100 crystals, our DFT code's and VASP's mean charges of an element differed by 0.01 e in the median, and by about 0.3 e at most, in perchlorates, where our DFT code's match a calculation with all the electrons."}, "notes": ["A Bader charge is not an oxidation state: in a salt it's usually smaller, and in an alloy it also counts how the atoms share the space.", "Our own script averages the atoms' charges, and gives any maximum of the density on a bond between two like atoms of a non-metal or metalloid to those atoms.", "Electrons between the atoms, as in an electride, count as an atom's unless the density has a maximum there."], "values": {"mean_charges_e": {"Pd": -0.28, "Cu": 0.25, "Al": 1.85}, "mean_basin_volumes_Å3": {"Pd": 15.7, "Cu": 11.4, "Al": 6.6}}, "structure": {"cell": {"a": 11.736, "c": 6.618}, "sites": [["Pd", "18f", 0.0147, 0.1411, 0.6667], ["Pd", "18f", 0.0684, 0.5606, 0.6707], ["Cu", "18f", 0.0347, 0.2812, 0.3312], ["Al", "3a", 0, 0, 0]], "relaxed_in": "r²SCAN", "starting_structure": "a calculated one from the Alexandria database"}, "ground_state": {"method": "r²SCAN", "program": "our DFT code", "energy_above_hull_meV_per_atom": 33, "magnetic_order": "none"}, "run_times": {"this_property": ["Our DFT code, r²SCAN single point with Bader charges (19 atoms, 392 k-points): 45 s on 16 vCPUs (Intel Xeon)."]}}